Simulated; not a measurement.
{"formula": "C18H12Lu2O14", "space_group": "P-1", "property": "point defect", "of": {"defect": "Lu vacancy"}, "method": {"name": "r²SCAN+rVV10 supercell at one k-point, searched from several starting structures in PBEsol, corrected for its size, and set against HSE06's band edges", "program": "VASP 6.6.1, with our DFT code for the band edges and the permittivity, and pydefect 0.10.1 for the correction"}, "notes": ["Charges from +3 to −1 were calculated, in a supercell of 92 atoms whose images lie 10.0 Å apart. There, at one mean-value k-point, away from Γ, VASP relaxed nine defect structures with PBEsol, and then, with r²SCAN+rVV10, the best at each charge that the defect held. A relaxation stops, often at its first step in the second functional, once it is predicted to gain under 4 meV more in the first or 8 meV in the second, and that gain is counted. One that runs out of steps may have up to 50 meV left. The size correction (after Kumagai and Oba) uses a static permittivity of 4.1 to 5.9 by axis.", "The remaining notes are on the crystal's structure and ground state.", "The gap in r²SCAN+rVV10 is typically 20 to 30% too narrow, by our tests."], "caution": "Some of these results are doubtful; see the notes after them.", "values": {"stable_charges": null, "transition_levels": null, "formation_energy_with_fermi_level_at_valence_band_top_eV": null, "formation_energy_with_fermi_level_in_mid_gap_eV": null}, "structure": {"cell": {"a": 6.957, "b": 7.426, "c": 10.077, "alpha": 74.88, "beta": 71.67, "gamma": 87.99}, "sites": [["Lu", "2i", 0.1886, 0.2836, 0.4863], ["H", "2i", 0.228, 0.4101, 0.1489], ["H", "2i", 0.182, 0.8046, 0.0889], ["H", "2i", 0.3398, 0.3887, 0.8959], ["H", "2i", 0.276, 0.6606, 0.332], ["H", "2i", 0.4314, 0.8085, 0.8497], ["H", "2i", 0.4937, 0.5859, 0.333], ["C", "2i", 0.0639, 0.4905, 0.8565], ["C", "2i", 0.126, 0.4659, 0.7077], ["C", "2i", 0.1281, 0.4477, 0.0839], ["C", "2i", 0.1913, 0.4373, 0.9415], ["C", "2i", 0.212, 0.9886, 0.2794], ["C", "2i", 0.3222, 0.8888, 0.0496], ["C", "2i", 0.3602, 0.997, 0.1339], ["C", "2i", 0.4176, 0.9285, 0.5575], ["C", "2i", 0.4613, 0.8909, 0.9161], ["O", "2i", 0.0317, 0.5374, 0.6193], ["O", "2i", 0.1117, 0.8344, 0.3485], ["O", "2i", 0.198, 0.1291, 0.3273], ["O", "2i", 0.2471, 0.9887, 0.6062], ["O", "2i", 0.2672, 0.357, 0.6723], ["O", "2i", 0.3583, 0.5502, 0.3346], ["O", "2i", 0.4707, 0.7638, 0.5921]], "relaxed_in": "r²SCAN+rVV10", "starting_structure": "a measured one from the Crystallography Open Database"}, "ground_state": {"method": "r²SCAN+rVV10", "program": "our DFT code", "energy_above_hull_meV_per_atom": 130, "magnetic_order": "none"}, "notes_on_the_results": {"notes": ["The band edges are HSE06's, by our DFT code, 4.3 eV apart. Aligned by the mean electrostatic potential, HSE06's valence-band top lies 0.66 eV below r²SCAN+rVV10's, and its conduction-band bottom 0.38 eV above r²SCAN+rVV10's, whose gap is 3.29 eV with the supercell's settings. Unless it is said below, a deep level stays put while those edges move, so its depth changes by that edge's shift.", "The defect's levels aren't settled, since at a charge of +1 and −1 a run didn't finish or didn't settle, and at a charge of +3 the whole cell rearranged. Started from the same rearrangement, the perfect supercell gains nothing that matters in PBEsol, so the rearrangement is the defect's own, and reaches too far for this cell.", "These further numbers aren't settled. A state at a charge of +3 isn't counted, since the whole cell rearranged. r²SCAN+rVV10 has only that state, and so no level. The formation energy in mid-gap is then 6.88 eV, under the conditions of growth that favour the defect most."], "on_the_method": {"known_error": "This sort of defect wasn't checked systematically, but donors' levels deeper than 0.1 eV were 0.4 eV from measured ones on average, and anion vacancies' 0.6 eV; formation energies were 0.5 eV off for Schottky and Frenkel pairs, nearly all in halides, and a like calculation of neutral oxygen vacancies was 0.8 eV off."}}, "run_times": {"this_property": ["Our DFT code, r²SCAN single point, 2 runs (46 atoms): 8 s (24 k-points) and 24 s (100 k-points) on 16 vCPUs (AMD EPYC).", "Our DFT code, r²SCAN single point with band energies, 3 runs (46 atoms, 24 k-points): from 16 s (bands at 15 k-points) to 28 s (bands at 108 k-points) on 16 vCPUs, summing to 61 s.", "Our DFT code, HSE06 single point with band energies (46 atoms, 12 k-points, bands at 3 k-points): 2.6 min on 16 vCPUs (AMD EPYC).", "Our DFT code, r²SCAN single point with band energies (46 atoms, 48 k-points, bands at 4 k-points): 8 s on 16 vCPUs (AMD EPYC).", "Our DFT code, r²SCAN DFPT Γ-point phonons, permittivity and Born charges with their ground state (46 atoms, 24 k-points, further k-points of its own for the field's response): 4.3 min on 16 vCPUs (Intel Xeon).", "pydefect, finite-size charge corrections, 11 runs: 2 to 3 s each on 4 vCPUs, summing to 23 s.", "Its runs, timed or not, include those on the perfect crystal, and any on an element, but not those behind its hull of competing phases."]}}